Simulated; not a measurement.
{"formula": "Fe4Co", "space_group": "Fmmm", "property": "relaxed structure and formation energy", "method": {"name": "r²SCAN", "program": "dft", "known_error": "On magnetic metals in our tests, it missed measured formation enthalpies by 0.08 eV per atom and volumes by 2% on average. Its competing phases and elements may have used any of our builds. Put on one zero, their energies agreed within 0.13 meV per atom in nine of ten, but about one magnetic run in fifty ended in another state."}, "notes": ["A learned potential took the relaxation's first steps, and DFT finished it. No distortion of lower symmetry was looked for, except any that an order of spins or orbitals brings, so the crystal may be unstable against one.", "The hull is built from a list of measured and predicted phases of these elements, in the same method. Most of those were relaxed by a learned potential and then loosely by DFT, which in a few left the potential's cell as it was.", "In our tests the cohesive energies of 22 transition metals missed by 0.4 eV per atom on average, and a compound carries its elements' errors in proportion.", "The states at the Fermi level are averaged over about 0.1 eV.", "A label such as Fe1 counts that element's sites, in the structure's order.", "The formation energy is relative to ferromagnetic bcc Fe and ferromagnetic fcc Co (lower in r²SCAN than its usual form).", "r²SCAN puts the magnetic metals Cr, Fe and Co too low in energy beside many of their compounds, so one that has been made can seem unstable, most of all where that element is among its competing phases. In our tests, the formation energies of CoSb, Co₂P, Zr₂Co, HfCo₂, FeGe, FeSi and Cr₃Si lay about 0.1 to 0.2 eV per atom above measured ones, but those of Pt's alloys with Cr or Fe (CrPt₃, FePt, FePt₃ and Fe₃Pt) lay about as far below.", "r²SCAN can give a metal moments that are too large, or that the real one lacks, and can choose the wrong order."], "structure": {"cell": {"a": 2.848, "b": 4.03, "c": 20.072}, "sites": [["Fe", "8i", 0, 0, 0.1997], ["Fe", "8i", 0, 0, 0.4015], ["Co", "4a", 0, 0, 0]], "relaxed_in": "r²SCAN", "before_relaxation": {"source": "a calculated one from the Alexandria database", "space_group": "Fmmm", "cell": {"a": 2.824, "b": 4.034, "c": 20.227}, "sites": [["Fe", "8i", 0, 0, 0.1997], ["Fe", "8i", 0, 0, 0.4009], ["Co", "4a", 0, 0, 0]]}}, "values": {"formation_energy_eV_per_atom": -0.065, "energy_above_hull_meV_per_atom": 44, "cohesive_energy_eV_per_atom": 4.74, "band_gap_eV": 0.0, "states_at_fermi_level_per_eV_per_atom": 0.47, "unenhanced_sommerfeld_coefficient_mJ_per_K2_per_mol_of_atoms": 1.12, "density_g_per_cm3": 8.14, "volume_Å3_per_atom": 11.52, "magnetic_order": "ferromagnetic", "kind_of_order_is_decided_in_this_method": true, "net_moment_μB_per_formula_unit": 12.41, "dimensions_of_bonding": 3, "is_polar": false, "nearest_neighbours_Å": {"Fe–Co": 2.44, "Fe–Fe": 2.47}, "neighbours": {"Fe1": "14 Fe (8 at 2.47 to 2.48 and 6 at 2.85 to 2.86 Å)", "Fe2": "4 Co (2 at 2.44 and 2 at 2.82 Å) and 10 Fe (6 at 2.47 to 2.48 and 4 at 2.85 to 2.86 Å)", "Co": "8 Fe (4 at 2.44 and 4 at 2.82 Å) and 6 Co (4 at 2.47 and 2 at 2.85 Å)"}, "lowest_mixture_of_other_formulas": [{"formula": "Fe5Co2", "space_group": "R-3m", "share_of_atoms": 0.509, "formation_energy_eV_per_atom": -0.146, "structure_is_from": "Alexandria"}, {"formula": "Fe8Co", "space_group": "I4/mmm", "share_of_atoms": 0.491, "formation_energy_eV_per_atom": -0.058, "structure_is_from": "Alexandria"}], "energy_above_that_mixture_meV_per_atom": 38}, "notes_on_the_results": {"notes": ["The crystal lies 44 meV per atom above another structure of this formula, one from Alexandria in space group I4/mmm. That structure has a formation energy of −0.109 eV per atom and 11.6 Å³ per atom, and is listed with 5 atoms in its primitive cell. On its own mesh of k-points, that structure's gap is zero in r²SCAN."]}, "run_times": {"relaxation_and_ground_state": ["The learned potential PET-OMat, first guess at the structure, which DFT may not use (5 atoms): 10 s on 4 vCPUs (AMD EPYC).", "r²SCAN single point, 22 runs: from 9 s (5 atoms, 160 k-points, spin-polarised) to 31 s (5 atoms, 1,600 k-points, spin-polarised) on 4 vCPUs (AMD EPYC), summing to 6.7 min.", "r²SCAN single point, 6 runs (spin-polarised): from 13 s to 23 s (both of those: 10 atoms, 400 k-points, light settings) on 16 vCPUs (AMD EPYC), summing to 90 s.", "r²SCAN relaxation, 5 runs (spin-polarised): from 11 s (5 atoms, 675 k-points, 6 steps) to 44 s (10 atoms, 352 k-points, 10 steps) on 16 vCPUs (AMD EPYC), summing to 2.2 min.", "r²SCAN single point with band energies (5 atoms, 1,600 k-points, bands at 617 k-points, spin-polarised): 18 s on 16 vCPUs (AMD EPYC).", "Together these used 91 vCPU-minutes."]}}